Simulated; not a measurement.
{"formula": "BiIrTe", "space_group": "P2_1/c", "property": "Mössbauer parameters", "of": {"nucleus": "193Ir"}, "method": {"name": "r²SCAN+rVV10", "program": "dft", "known_error": "These runs use's own PAW data, which differ from the ground state's."}, "notes": ["Spin–orbit coupling is left out, which can move the gradients at and beside Bi, Ir and Te. In our tests it moved some heavy elements' by next to nothing, and Bi's in Bi₂Se₃ by over half."], "values": {"sites": {"Ir": {"isomer_shift_mm_per_s": -0.62, "quadrupole_splitting_mm_per_s": -1.02, "Vzz_1e21_V_per_m2": -6.1, "asymmetry": 0.75, "Vzz_axis": "at 89° to its shortest bond (to Te)"}}}, "structure": {"cell": {"a": 6.806, "b": 6.533, "c": 6.808, "beta": 105.6}, "sites": [["Bi", "4e", 0.1378, 0.1383, 0.3628], ["Ir", "4e", 0.259, 0.507, 0.253], ["Te", "4e", 0.3582, 0.6296, 0.641]], "relaxed_in": "r²SCAN+rVV10", "starting_structure": "a calculated one from the Alexandria database"}, "ground_state": {"method": "r²SCAN+rVV10", "program": "dft", "energy_above_hull_meV_per_atom": 18, "magnetic_order": "none"}, "notes_on_the_results": {"notes": ["The parameters are for atoms at rest. Velocities are for the γ ray of 73 keV. The splitting has the sign of eQVzz, for the ground level's tabulated quadrupole moment Q of +751 mb (Stone, IAEA, INDC(NDS)-0833, 2021).", "By Löwdin's projections in the DFT code, Ir's d orbitals hold 8.18 electrons, and dxy + dx²−y² − (dxz + dyz)/2 − dz² is +0.01, with z along the axis of Vzz. These counts move charge from anions to cations, so they compare only between sites with like neighbours, and to about 0.03 electron. A positive imbalance makes Vzz more positive, but uneven p orbitals, which aren't counted, often outweigh it.", "The isomer shift is against Ir metal, from the density at the nucleus by a straight line that is fitted to the measured shifts of 7 sites. So few sites make the known error itself unsure, and five of them are complex ions, which we calculated in salts of our own choice.", "The remaining notes are on the crystal's structure and ground state.", "The crystal lies 18 meV per atom above another structure of this formula, one from the Materials Project in space group P2_13.", "Spin–orbit coupling takes the ground state's density of states at the Fermi level from 0.13 to 0.09 per eV per atom."]}, "run_times": {"this_property": ["r²SCAN+rVV10 single point with electric field gradients (12 atoms, 640 k-points): 28 s on 16 vCPUs (Intel Xeon).", "r²SCAN+rVV10 single point with electric field gradients on a coarser k-mesh as a check (12 atoms, 288 k-points): 69 s on 4 vCPUs (Intel Xeon).", "r²SCAN+rVV10 single point (12 atoms, 288 k-points): 33 s on 16 vCPUs (Intel Xeon).", "Together these used 21 vCPU-minutes."]}}